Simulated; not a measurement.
{"formula": "C6H14CuO8", "space_group": "P2_1/c", "property": "Bader charges", "method": {"name": "r²SCAN+rVV10, with Bader's analysis of the density", "program": "our DFT code", "known_error": "In our tests on over 100 crystals, our DFT code's and VASP's mean charges of an element differed by 0.01 e in the median, and by about 0.3 e at most, in perchlorates, where our DFT code's match a calculation with all the electrons."}, "notes": ["Sites are numbered by element in the order of the structure's list, and are given only where an element's atoms differ by 0.05 e or more.", "A Bader charge is not an oxidation state: in a salt it's usually smaller, and in an alloy it also counts how the atoms share the space.", "Our own script averages the atoms' charges, and gives any maximum of the density on a bond between two like atoms of a non-metal or metalloid to those atoms.", "The remaining notes are on the crystal's structure and ground state.", "r²SCAN binds monovalent Cu in oxides too weakly against divalent Cu and the metal, by about 0.1 eV for each Cu atom in our test against measurement. So it makes Cu₂O unstable against CuO and Cu, though the real one is stable.", "Without a U, the gap in r²SCAN+rVV10 of a compound with moments on an open d shell can be several times too narrow.", "r²SCAN+rVV10 can choose the wrong magnetic order, or give one to a crystal that really has none."], "caution": "The crystal's structure or ground state is in some doubt; see the notes after the results.", "values": {"mean_charges_e": {"Cu": 1.32, "H": 0.23, "C": 0.88, "O": -1.22}, "charges_of_unlike_sites_e": {"H1": 0.04, "H2": 0.09, "H3": 0.05, "H4": 0.06, "H5": 0.65, "H6": 0.64, "H7": 0.07, "C1": 0.45, "C2": 0.48, "C3": 1.71, "O1": -1.15, "O2": -1.25, "O3": -1.22, "O4": -1.27}, "mean_basin_volumes_Å3": {"Cu": 9.2, "H": 4.5, "C": 6.9, "O": 14.7}}, "structure": {"cell": {"a": 6.817, "b": 9.534, "c": 9.388, "beta": 130.49}, "sites": [["Cu", "2a", 0, 0, 0], ["H", "4e", 0.0642, 0.1019, 0.4329], ["H", "4e", 0.1357, 0.2103, 0.728], ["H", "4e", 0.2549, 0.5549, 0.0331], ["H", "4e", 0.301, 0.0505, 0.7777], ["H", "4e", 0.2861, 0.7176, 0.699], ["H", "4e", 0.3006, 0.6945, 0.5351], ["H", "4e", 0.3342, 0.0779, 0.4449], ["C", "4e", 0.1764, 0.0252, 0.4249], ["C", "4e", 0.1943, 0.1118, 0.8066], ["C", "4e", 0.3743, 0.1446, 0.0141], ["O", "4e", 0.0211, 0.5366, 0.7439], ["O", "4e", 0.1943, 0.6814, 0.5712], ["O", "4e", 0.314, 0.1084, 0.111], ["O", "4e", 0.4198, 0.7078, 0.4182]], "relaxed_in": "r²SCAN+rVV10", "starting_structure": "a measured one from the Crystallography Open Database"}, "ground_state": {"method": "r²SCAN+rVV10", "program": "our DFT code", "energy_above_hull_meV_per_atom": 179, "magnetic_order": "ferromagnetic", "kind_of_order_is_decided_in_this_method": false}, "notes_on_the_results": {"notes": ["The remaining notes are on the crystal's structure and ground state.", "Its volume ends 8% smaller than in the measured structure from which it began. The calculation leaves out thermal and zero-point expansion.", "The magnetic order is undecided, since the lowest states are too close to rank with confidence.", "The gap depends on the order: in r²SCAN+rVV10 and on the same k-points, another state, with opposed spins and no net moment, has a gap that is 0.12 eV wider."]}, "run_times": {"this_property": ["Our DFT code, r²SCAN+rVV10 single point with Bader charges (58 atoms, 96 k-points, spin-polarised): 94 s on 16 vCPUs (Intel Xeon)."]}}